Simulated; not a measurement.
{"formula": "Cs2KCd2Br7", "space_group": "I4/mmm", "property": "effective masses", "method": {"name": "r²SCAN+rVV10 without spin–orbit coupling or phonons, as the bare bands' conductivity masses, averaged over each edge's carriers at 300 K", "program": "The DFT code and BoltzTraP2 26.3.1", "known_error": "We have no test on bands as narrow as its holes', whose masses depend strongly on the functional, and whose real carriers often hop as small polarons, while in our tests the electrons' masses of 12 semiconductors were 8% off HSE06's."}, "notes": ["A carrier's mass is the harmonic mean over directions.", "The distance to the next band is the least at one k-point, among the states within 0.1 eV of the edge.", "Values are capped at 50 mₑ. A heavier mass is only rough, and the interpolation's noise can make it far too light.", "Coordinates of k are in the reciprocal axes of the conventional cell.", "The remaining notes are on the crystal's structure and ground state.", "The gap of a halide in r²SCAN+rVV10 is typically 25 to 35% too narrow, by our tests."], "caution": "Some of these results are doubtful; see the notes after them.", "values": {"electron_mass_mₑ": 0.39, "electron_masses_by_direction_mₑ": {"in the ab plane": 0.28, "along c": 1.7}, "electron_density_of_states_mass_mₑ": 0.46, "effective_density_of_conduction_states_at_300_K_per_cm3": 7.8e+18, "conduction_bottom_at": "Γ", "distance_to_the_next_conduction_band_eV": 1.37, "hole_mass_mₑ": 3.3, "hole_masses_by_direction_mₑ": {"in the ab plane": 2.2, "along c": "over 50"}, "hole_density_of_states_mass_mₑ": 6.8, "effective_density_of_valence_states_at_300_K_per_cm3": 4.5e+20, "valence_top_at": "near k = (0.39, 0.39, 0)", "distance_to_the_next_valence_band_eV": 0.0}, "structure": {"cell": {"a": 5.475, "c": 28.164}, "sites": [["Cs", "4e", 0, 0, 0.1784], ["K", "2a", 0, 0, 0], ["Cd", "4e", 0, 0, 0.4014], ["Br", "2b", 0, 0, 0.5], ["Br", "4e", 0, 0, 0.3056], ["Br", "8g", 0, 0.5, 0.0901]], "relaxed_in": "r²SCAN+rVV10", "starting_structure": "a calculated one from the Alexandria database"}, "ground_state": {"method": "r²SCAN+rVV10", "program": "dft", "energy_above_hull_meV_per_atom": 40, "magnetic_order": "none"}, "notes_on_the_results": {"notes": ["Holes, whose edge lies at a point near k = (0.39, 0.39, 0): 2.21 mₑ in the ab plane and 57 along c, with a harmonic mean of 3.26. Their density-of-states mass, with all bands and valleys, is 6.83 mₑ. At the edge's own wavevector, the next band lies 0.15 eV lower. Among the states within 0.1 eV of the edge, that vertical distance falls to zero.", "HSE06 puts the valence top at zone-boundary point k = (0.5, 0, 0.5), so the holes' masses may differ from these."]}, "run_times": {"this_property": ["r²SCAN+rVV10 single point with band energies (12 atoms, 25 k-points, bands at 21 k-points): 16 s on 4 vCPUs (Intel Xeon).", "r²SCAN+rVV10 single point with band energies, 5 runs (12 atoms, 25 k-points): from 4 s (bands at 104 k-points) to 19 s (bands at 320 k-points) on 16 vCPUs, summing to 63 s.", "BoltzTraP2, band interpolation and Boltzmann transport (12 atoms, 8 bands, 463 irreducible k-points): 8 s on 4 vCPUs (AMD EPYC).", "Together these used 18 vCPU-minutes."]}}